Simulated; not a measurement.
{"formula": "MgF2", "space_group": "P4_2/mnm", "property": "phonon spectrum", "method": {"name": "harmonic phonons by finite displacements in r²SCAN", "program": "The DFT code for the forces and phonopy 4.13 for the interpolation, with our own scripts for the force constants and sums", "known_error": "In our tests of r²SCAN on insulators without moments, the highest optical frequency at Γ, without any longitudinal shift, was typically 1.3% from the measured one (91 crystals) and the entropy at 298 K 1.2% (62), with nine in ten within about 6 and 4%, but one soft polar mode was 30% too low."}, "notes": ["The force constants are from frozen waves at 11 distinct wavevectors, on a superlattice that is at least 13 Å across.", "The LO–TO splitting is from Born charges and ε∞ found by perturbation theory with r²SCAN.", "The optical frequencies at Γ are without the shift of the longitudinal modes.", "The sums over the modes are given whether or not the crystal survives to each temperature, and leave out anharmonicity and thermal expansion.", "An instability between the calculated wavevectors could be missed, as could a weak one to a uniform strain.", "The Debye temperature is that of a Debye spectrum with the same mean frequency, and can lie far from the usual one, which rests on the sound waves.", "The dispersion's lines are in the reciprocal axes of the conventional cell, and run from Γ up to the wave that doubles the primitive cell. A point with * is interpolated, which is least sure for the lowest branches, and can make a real mode imaginary. At ζ = 0 the longitudinal modes have their shift for that direction.", "The remaining notes are on the crystal's structure and ground state.", "The gap of a halide in r²SCAN is typically 25 to 35% too narrow, by our tests."], "values": {"has_imaginary_modes": false, "highest_frequency_cm-1": 624, "optical_frequencies_at_gamma_cm-1": [85, 207, 246, 246, 298, 298, 299, 408, 413, 417, 417, 431, 461, 461, 517], "highest_longitudinal_frequency_at_gamma_cm-1": 624, "frequencies_at_zone_boundary_cm-1": {"M": [115, 115, 149, 149, 200, 200, 221, 221, 299, 299, 418, 418, 448, 448, 495, 495, 499, 499], "A": [120, 120, 194, 194, 267, 267, 288, 288, 323, 323, 400, 400, 438, 438, 440, 440, 507, 507], "X": [138, 138, 140, 140, 220, 220, 269, 269, 302, 302, 359, 359, 419, 419, 454, 454, 583, 583], "R": [165, 165, 203, 203, 240, 240, 256, 256, 333, 333, 388, 388, 421, 421, 488, 488, 509, 509], "Z": [203, 203, 216, 216, 228, 228, 251, 251, 356, 356, 391, 391, 432, 432, 435, 435, 525, 525]}, "dispersion_cm-1": {"(ζ, 0, 0)": {"ζ = 0": [0, 0, 0, 85, 207, 246, 298, 298, 299, 299, 408, 413, 417, 421, 431, 461, 517, 624], "ζ = 1/8*": [38, 50, 60, 93, 202, 246, 294, 297, 298, 299, 401, 408, 408, 430, 430, 460, 526, 620], "ζ = 1/4*": [75, 96, 107, 124, 188, 249, 280, 293, 299, 301, 383, 389, 411, 427, 439, 459, 544, 612], "ζ = 3/8*": [109, 128, 129, 167, 175, 255, 256, 283, 301, 302, 366, 369, 414, 424, 448, 458, 564, 599], "ζ = 1/2": [138, 138, 140, 140, 220, 220, 269, 269, 302, 302, 359, 359, 419, 419, 454, 454, 583, 583]}, "(ζ, ζ, 0)": {"ζ = 0": [0, 0, 0, 85, 207, 246, 298, 298, 299, 299, 408, 413, 417, 421, 431, 461, 517, 624], "ζ = 1/8*": [36, 53, 101, 103, 198, 242, 290, 294, 298, 300, 383, 409, 427, 427, 429, 463, 527, 616], "ζ = 1/4*": [71, 101, 136, 177, 178, 229, 257, 269, 299, 302, 362, 413, 425, 439, 442, 472, 530, 593], "ζ = 3/8*": [101, 136, 157, 165, 174, 211, 220, 243, 299, 301, 405, 417, 421, 447, 460, 490, 513, 551], "ζ = 1/2": [115, 115, 149, 149, 200, 200, 221, 221, 299, 299, 418, 418, 448, 448, 495, 495, 499, 499]}, "(0, 0, ζ)": {"ζ = 0": [0, 0, 0, 85, 207, 246, 246, 298, 298, 299, 413, 417, 417, 431, 461, 461, 517, 622], "ζ = 1/8*": [57, 57, 100, 109, 236, 236, 243, 294, 312, 312, 406, 406, 416, 431, 455, 455, 514, 616], "ζ = 1/4": [117, 117, 135, 209, 221, 221, 277, 318, 331, 331, 381, 381, 422, 427, 446, 446, 505, 597], "ζ = 3/8*": [176, 177, 177, 209, 209, 251, 293, 299, 299, 380, 383, 383, 417, 430, 438, 438, 502, 565], "ζ = 1/2": [203, 203, 216, 216, 228, 228, 251, 251, 356, 356, 391, 391, 432, 432, 435, 435, 525, 525]}}, "density_of_states": {"bin_width_cm-1": 40, "percent_of_modes": [0, 1, 2, 9, 9, 11, 9, 8, 9, 8, 12, 9, 7, 4, 2, 0]}, "mean_frequency_cm-1": 326, "mean_frequency_by_element_cm-1": {"Mg": 350, "F": 315}, "debye_temperature_of_the_mean_frequency_K": 626, "widest_gap_cm-1": 0, "zero_point_energy_meV_per_atom": 60.7, "vibrational_free_energy_meV_per_atom": {"50 K": 61, "100 K": 60, "200 K": 52, "298 K": 37, "600 K": -48, "1000 K": -217}, "vibrational_entropy_J_per_K_mol_atoms": {"50 K": 0.6, "100 K": 3.4, "200 K": 11.4, "298 K": 18.7, "600 K": 34.1, "1000 K": 46.4}, "isochoric_heat_capacity_J_per_K_mol_atoms": {"50 K": 1.7, "100 K": 7.2, "200 K": 16.0, "298 K": 20.0, "600 K": 23.5, "1000 K": 24.4}, "isochoric_specific_heat_at_298_K_J_per_g_K": 0.965, "mean_on_site_force_constant_N_per_m": {"Mg": 200, "F": 129}, "rms_displacement_along_one_axis_at_298_K_Å": {"Mg": 0.076, "F": 0.091}, "rms_displacement_along_one_axis_at_0_K_Å": {"Mg": 0.05, "F": 0.059}, "rms_displacement_by_axis_at_298_K_Å": {"Mg": {"c": 0.069, "perpendicular to c": 0.079}, "F": {"c": 0.082, "perpendicular to c": 0.095}}}, "measured": ["The measured heat capacity is 20.53 J/(K·mol of atoms), at 298 K (quoted by the CRC Handbook of Chemistry and Physics, 2000).", "The measured standard entropy is 19.07 J/(K·mol of atoms), at 298 K (quoted by the CRC Handbook of Chemistry and Physics, 2000).", "The measured highest Raman-active phonon that isn't an LO mode is 515 cm⁻¹, at room temperature, by Raman scattering, on a single crystal (Porto et al., Physical Review, 1967).", "A measured heat capacity is at constant pressure, and so tends to lie above one at constant volume. It also includes any share of the spins and of the conduction electrons.", "A measured entropy includes any share of the spins and of the conduction electrons, and what expansion adds, which a value at a fixed volume leaves out.", "A measured frequency includes anharmonicity, which a harmonic one leaves out, and a mode that the measurement doesn't see can lie higher.", "Measured: Debye temperature 602 K (rutile type, derived from elastic constants).", "Measured: Debye temperature 535 K (tetragonal, single crystal).", "Measured: heat capacity 61.6 J/(mol K) (298 K).", "Measured: heat capacity 61.59 J/(mol K) (298.15 K, evaluated compilation).", "Measured: heat capacity 63.6 J/(mol K) (polycrystal, 300 K).", "Measured: highest zone-centre phonon 511.2 cm⁻¹ (rutile, single crystal, 300 K, Raman spectroscopy).", "Measured: standard entropy 13.68 cal/(mol K) (single crystal, 298.15 K, adiabatic calorimetry).", "Measured: standard entropy 57.24 J/(mol K), or 19.08 J/(K·mol of atoms) (sellaite, 298 K).", "Measured: standard entropy 57.2 J/(mol K) (rutile, 298 K)."], "structure": {"cell": {"a": 4.622, "c": 3.047}, "sites": [["Mg", "2a", 0, 0, 0], ["F", "4f", 0.3029, 0.3029, 0]], "relaxed_in": "r²SCAN", "starting_structure": "a measured one from the Crystallography Open Database"}, "ground_state": {"method": "r²SCAN", "program": "dft", "energy_above_hull_meV_per_atom": 0, "magnetic_order": "none"}, "notes_on_the_results": {"notes": ["The zone's boundary is listed only where a wave doubles the cell. The softest mode there has 56% of its kinetic energy on Mg and 44% on F, and moves the atoms mostly perpendicular to c. Mg moves furthest.", "The spectrum has no gap wider than 6 cm⁻¹."]}, "run_times": {"this_property": ["r²SCAN single point, 17 runs: from 3 s (6 atoms, 256 k-points) to 19 s (12 atoms, 128 k-points) on 4 vCPUs (Intel Xeon), summing to 4.0 min.", "r²SCAN single point, 19 runs: from 10 s (24 atoms, 64 k-points) to 89 s (48 atoms, 32 k-points) on 16 vCPUs (Intel Xeon), summing to 8.6 min.", "r²SCAN DFPT permittivity and Born charges with their ground state (6 atoms, 128 k-points): 12 s on 4 vCPUs (Intel Xeon).", "phonopy, phonon spectrum and thermal properties from given force constants (6 atoms): 2 s on 4 vCPUs (AMD EPYC).", "phonopy, phonon density of states from given force constants (6 atoms): 3 s on 4 vCPUs (AMD EPYC).", "phonopy, phonon dispersion from given force constants (6 atoms): 2 s on 4 vCPUs (AMD EPYC).", "Together these used 2.6 vCPU-hours."]}}